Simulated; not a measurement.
{"formula": "TlBa3IrO6", "space_group": "R-3c", "property": "electric field gradients and quadrupole couplings", "method": {"name": "r²SCAN", "program": "dft", "known_error": "These runs use's own PAW data, which differ from the ground state's."}, "notes": ["The gradients are for atoms at rest. Vzz is the tensor's principal value of largest size. A coupling is the size of eQVzz/h, for the isotope's tabulated quadrupole moment Q (Stone, IAEA, INDC(NDS)-0833, 2021).", "Spin–orbit coupling is left out, which can move the gradients at and beside Tl and Ir. In our tests it moved some heavy elements' by next to nothing, and Bi's in Bi₂Se₃ by over half.", "We haven't compared a gradient at Tl with measurement, so the known error doesn't cover it."], "caution": "The crystal's structure or ground state is in some doubt; see the notes after the results.", "structure": {"cell": {"a": 10.06, "c": 12.36}, "sites": [["Tl", "6a", 0, 0, 0.25], ["Ba", "18e", 0.3624, 0, 0.25], ["Ir", "6b", 0, 0, 0], ["O", "36f", 0.0148, 0.1649, 0.3937]], "relaxed_in": "r²SCAN", "starting_structure": "a guess, made by putting other elements into another crystal's structure, and relaxing or resizing it with learned potentials"}, "values": {"sites": {"Tl": {"Vzz_1e21_V_per_m2": -21.1, "asymmetry": 0.0}, "Ba": {"Vzz_1e21_V_per_m2": 10.0, "asymmetry": 0.74, "isotope": "137Ba", "quadrupole_coupling_size_MHz": 57.1, "highest_NQR_line_MHz": 31.0}, "Ir": {"Vzz_1e21_V_per_m2": 15.5, "asymmetry": 0.0, "Vzz_axis": "along c", "isotope": "191Ir", "quadrupole_coupling_size_MHz": 307, "highest_NQR_line_MHz": 153}, "O": {"Vzz_1e21_V_per_m2": -8.04, "asymmetry": 0.63, "isotope": "17O", "quadrupole_coupling_size_MHz": 4.98, "highest_NQR_line_MHz": 1.4}}}, "ground_state": {"method": "r²SCAN", "program": "dft", "energy_above_hull_meV_per_atom": 0, "magnetic_order": "none"}, "notes_on_the_results": {"notes": ["By Löwdin's projections in the DFT code, Ir's d orbitals hold 7.24 electrons, and dxy + dx²−y² − (dxz + dyz)/2 − dz² is +0.36, with z along the axis of Vzz. These counts move charge from anions to cations, so they compare only between sites with like neighbours, and to about 0.03 electron. A positive imbalance makes Vzz more positive, but uneven p orbitals, which aren't counted, often outweigh it.", "The gradient at Ir is less sure than the known error says.", "The remaining notes are on the crystal's structure and ground state.", "In our tests on compounds of Rh, Ir, Pd, Pt or Au with oxygen or a halogen, so narrow a gap in r²SCAN was typically 45 to 65% narrower than HSE06's, which may itself be too wide."]}, "run_times": {"this_property": ["r²SCAN single point with electric field gradients (22 atoms, 108 k-points): 32 s on 4 vCPUs (Intel Xeon).", "r²SCAN single point (22 atoms, 108 k-points): 57 s on 4 vCPUs (Intel Xeon).", "Together these used 5.9 vCPU-minutes."]}}